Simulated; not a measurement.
{"formula": "Li6CoCl8", "space_group": "Fm-3m", "property": "relaxed structure and formation energy", "method": {"name": "r²SCAN+U (U = 2.3 eV on Co)", "program": "dft", "known_error": "On oxides and halides with a U in our tests, it missed measured formation enthalpies by 0.03 eV per atom and volumes by 1% on average. Its competing phases and elements may have used any of our builds. Put on one zero, their energies agreed within 0.13 meV per atom in nine of ten, but about one magnetic run in fifty ended in another state."}, "notes": ["A learned potential took the relaxation's first steps, and DFT finished it. No distortion of lower symmetry was looked for, except any that an order of spins or orbitals brings, so the crystal may be unstable against one.", "The hull is built from a list of measured and predicted phases of these elements, in the same method. Most of those were relaxed by a learned potential and then loosely by DFT, which in a few left the potential's cell as it was.", "The energies of the metals with a U, and of O₂, F₂ and Cl₂, each have a shift that is fitted to measured formation enthalpies.", "A label such as Cl1 counts that element's sites, in the structure's order.", "The formation energy is relative to bcc Li, Co's fitted energy and Cl₂'s fitted energy.", "Our list of phases has no other structure of this formula, so none was compared.", "Its gap is called direct or indirect in the zone of the magnetic cell, which is twice as large as the crystal's primitive cell and folds its bands.", "In our tests on five chlorides and bromides, the gap in r²SCAN with a U was up to 1.5 eV too narrow.", "r²SCAN+U can choose the wrong magnetic order, or give one to a crystal that really has none."], "caution": "Some of these results are doubtful; see the notes after them.", "values": {"formation_energy_eV_per_atom": -1.862, "energy_above_hull_meV_per_atom": 0, "band_gap_eV": 3.32, "gap_is_direct": true, "least_direct_gap_eV": 3.32, "density_g_per_cm3": 2.38, "volume_Å3_per_atom": 17.85, "magnetic_order": "antiferromagnetic", "kind_of_order_is_decided_in_this_method": true, "net_moment_μB_per_formula_unit": 0.0, "dimensions_of_bonding": 3, "is_polar": false, "nearest_neighbours_Å": {"Co–Cl": 2.46, "Li–Cl": 2.56}, "neighbours": {"Li": "6 Cl at 2.56 Å [LiCl₆ octahedron, angles 86 to 94°]", "Co": "6 Cl at 2.46 Å [CoCl₆ octahedron]", "Cl1": "6 Li at 2.56 Å", "Cl2": "1 Co at 2.46 Å and 4 Li at 2.56 Å"}, "shortest_distances_of_other_pairs_Å": {"Li–Li": 3.62, "Li–Co": 3.62}, "lowest_mixture_of_other_formulas": [{"formula": "LiCl", "space_group": "Fm-3m", "share_of_atoms": 0.8, "formation_energy_eV_per_atom": -2.059, "structure_is_from": "the Materials Project"}, {"formula": "CoCl2", "space_group": "R-3m", "share_of_atoms": 0.2, "formation_energy_eV_per_atom": -1.074, "structure_is_from": "the Materials Project"}], "energy_above_that_mixture_meV_per_atom": 0}, "measured": ["Measured at an unlisted temperature: a = 10.258 Å (Kanno et al., Journal of Solid State Chemistry 71, 189, 1987; COD 1530129). The relaxed volume is 0.8% smaller. In the measured cell, the relaxed fractional coordinates put every atom within 0.03 Å of its measured place.", "Measured: volume 17.99 Å³/atom (diffraction)."], "structure": {"cell": {"a": 10.231}, "sites": [["Li", "24d", 0, 0.25, 0.25], ["Co", "4a", 0, 0, 0], ["Cl", "8c", 0.25, 0.25, 0.25], ["Cl", "24e", 0.2402, 0, 0]], "relaxed_in": "r²SCAN+U (U = 2.3 eV on Co)", "before_relaxation": {"source": "a measured one from the Crystallography Open Database", "space_group": "Fm-3m", "cell": {"a": 10.258}, "sites": [["Li", "24d", 0, 0.25, 0.25], ["Co", "4a", 0, 0, 0], ["Cl", "8c", 0.25, 0.25, 0.25], ["Cl", "24e", 0.243, 0, 0]]}}, "notes_on_the_results": {"notes": ["Through its 6 Cl, Li shares edges with 8 Li and 2 Co, and corners with 6 Li (Li–Cl–Li 176 to 180°). Through its 6 Cl, Co shares edges with 12 Li.", "The spins lie 7.2 Å or more apart and hardly couple, so they would be paramagnetic at all but the lowest temperatures.", "Occupations of the d shells' natural orbitals, out of 1 for each spin, with U = 2.3 eV on Co: Co, majority 1.00 × 5 and minority 1.00 × 2, 0.13 × 2, 0.03.", "The electrons with a U may settle in several states, and this is the lowest that a search found in this cell. The orbitals with a U have less symmetry than the starting structure, and the atoms were free to follow."]}, "run_times": {"relaxation_and_ground_state": ["r²SCAN+U single point, 3 runs (15 atoms, spin-polarised): from 17 s to 21 s (both of those: 4×4×4 k-mesh) on 4 vCPUs (AMD EPYC), summing to 58 s.", "r²SCAN+U search for the lowest filling of the orbitals, 3 runs (spin-polarised, light settings): from 18 s (30 atoms, 4 k-points) to 32 s (15 atoms, 2×2×2 k-mesh) on 4 vCPUs (AMD EPYC), summing to 70 s.", "r²SCAN+U single point, 9 runs: from 9 s (15 atoms, 50 k-points, light settings) to 15 s (15 atoms, 4×4×4 k-mesh, spin-polarised) on 4 vCPUs (AMD EPYC), summing to 2.0 min.", "r²SCAN+U single point, 2 runs (30 atoms, 32 k-points, spin-polarised, light settings): 11 to 15 s each on 16 vCPUs (AMD EPYC).", "r²SCAN+U relaxation, 6 runs (spin-polarised): from 7 s (15 atoms, 5×5×5 k-mesh, 2 steps) to 31 s (30 atoms, 108 k-points, 2 steps) on 16 vCPUs (AMD EPYC), summing to 80 s.", "r²SCAN+U single point with band energies, 2 runs (30 atoms, 108 k-points, spin-polarised): 25 s (bands at 5 k-points) and 37 s (bands at 53 k-points) on 16 vCPUs (AMD EPYC).", "Together these used 61 vCPU-minutes."]}}